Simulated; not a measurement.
{"formula": "La3Ni3Si", "space_group": "C2/m", "property": "orbital make-up of the electronic states", "method": {"name": "r²SCAN, with Löwdin's projections of the states", "program": "our DFT code", "known_error": "In our tests on 61 crystals, our DFT code and VASP agreed within 0.05 eV on a centre and 1 point on a share nine times in ten, but another choice of orbitals often changes a share by 10 to 60% of itself, and typically moves a centre by 0.1 eV, or by 0.3 for an early metal's d and 0.7 for a metal's p."}, "notes": ["Our DFT code projects the states on free atoms' orbitals, made orthogonal by Löwdin's method, and our own script averages over energy, so counts and shares are approximate.", "A shell's centre is the mean energy of the middle 80% of its filled states, over all its element's atoms, and its marks are the means around their 10% and 90% points. Its count includes its share of the bonds, so a formally empty shell has one too.", "Energies are from the Fermi level, and states are counted down to −12 eV, or −17 for La 5d and Si 3p. A shell may have gaps between its marks, so its centre is a mean and needn't be a level. Weight in a distant band can pull a mark far out, and the centre too.", "Densities of states are of both spins, and are converged to about 5%, except beside narrow peaks and in dips. Those at the Fermi level are averaged over about 0.1 eV, so beside a steep edge they take in its tail.", "The rest of the states lies in shells that aren't named, such as most elements' outer s, or in no orbital, as between the atoms. Most metals' empty p shells aren't projected on, so their neighbours' counts and shares take in part of that weight.", "The d shell of La is wide enough to take in part of the neighbours' states, so its weight in the filled states and at the Fermi level can be too high.", "The f shell of La is empty in the free atom, so its count is mixed in from other states, and its weight in the filled states and at the Fermi level depends much on the projection."], "structure": {"cell": {"a": 11.354, "b": 3.981, "c": 14.548, "beta": 110.71}, "sites": [["La", "4i", 0.0261, 0, 0.3855], ["La", "4i", 0.0941, 0, 0.9212], ["La", "4i", 0.2387, 0, 0.2242], ["Ni", "4i", 0.2989, 0, 0.4672], ["Ni", "4i", 0.3991, 0, 0.9251], ["Ni", "4i", 0.4456, 0, 0.7603], ["Si", "4i", 0.2542, 0, 0.6114]], "relaxed_in": "r²SCAN", "starting_structure": "a calculated one from the Alexandria database"}, "values": {"filled_shells": {"La 5d": {"electrons_per_atom": 2.3, "centre_eV": -1.96, "lower_mark_eV": -4.6, "upper_mark_eV": -0.3}, "La 4f": {"electrons_per_atom": 0.2, "centre_eV": -1.56, "lower_mark_eV": -3.3, "upper_mark_eV": -0.2}, "Ni 3d": {"electrons_per_atom": 8.9, "centre_eV": -1.93, "lower_mark_eV": -3.0, "upper_mark_eV": -1.1}, "Si 3p": {"electrons_per_atom": 3.0, "centre_eV": -3.03, "lower_mark_eV": -4.7, "upper_mark_eV": -0.6}}, "states_at_the_fermi_level_per_eV_per_atom": 0.79, "mean_states_per_eV_per_atom_in_ranges_from_the_fermi_level": {"−1.5 to 0 eV": 1.04, "−0.3 to 0 eV": 0.83, "0 to 0.3 eV": 0.86, "0 to 1.5 eV": 0.99}, "shares_at_the_fermi_level_percent": {"La 5d": 50, "Ni 3d": 23, "Si 3p": 8, "La 4f": 5, "the rest": 15}, "states_at_the_fermi_level_per_eV_per_atom_of_its_element": {"La 5d": 0.91, "La 4f": 0.092, "Ni 3d": 0.42, "Si 3p": 0.43}}, "ground_state": {"method": "r²SCAN", "program": "our DFT code", "energy_above_hull_meV_per_atom": 44, "magnetic_order": "none"}, "notes_on_the_results": {"notes": ["Within 1.5 eV of the Fermi level the density of states, per eV and atom and averaged over about 0.1 eV, is highest (2.78) at the lower end of that range. Within 1.5 eV of the Fermi level it is lowest (0.58) at −0.50 eV."]}, "run_times": {"this_property": ["Our DFT code, r²SCAN single point with density of states (14 atoms, 10×10×10 k-mesh, 18×18×18 k-mesh for the density of states): 6.4 min on 16 vCPUs (AMD EPYC)."]}}